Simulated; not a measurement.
{"material": "amorphous Hf₀.₈Si₀.₂O₂ on 4H-SiC", "family": "amorphous insulators on GaN and silicon carbide", "design": {"channel": "4H-SiC", "host": "Hf", "guest": "Si", "share": 0.2, "nitrogen": 0}, "what": "one periodic stack of amorphous Hf₀.₈Si₀.₂O₂ and 4H-SiC(0001), with two interfaces", "formula": "Hf24C120H24O72Si126", "method": "Quenched from the melt with the learned potential PET-MAD, and partly relaxed in r²SCAN with the channel's inner planes held. The barriers use this stack's line-up, HSE06 edges for the channel, and dielectric-dependent PBE0 edges for the vibrating glass. The channel is two mirrored halves, whose backs are capped with hydrogen and face each other across a gap.", "check_against_measurements": {"summary": "Barriers for holes were compared with 18 photoemission values from three groups, mostly of simple oxides on GaN. A change of insulator within one group's values was 0.63 eV off, against 1.03 eV for predicting no change, but among the metal oxides alone it was hardly better than predicting no change. Barriers for electrons failed the same check (1.6 eV off, no better than no change), and oxynitrides, the interface's own dipole and the other properties are unchecked.", "properties": {"barrier for holes": {"bar": "missed, with an error in a change of 0.63 eV, where 0.5 was allowed and predicting no change gives 1.03", "least_change_taken_as_resolved": "0.65 eV"}}, "failed": {"barrier for electrons": "an error in a change of 1.63 eV, against a bar of 0.50 and 1.60 for predicting no change"}}, "known_limit": "Against 12 measured cases on GaN and SiC, ten of this method's conduction edges were within about 0.8 eV, as often high as low. MgO's was about 3 eV too low, and that of an oxide of Al and Ti 1.5 eV too high. So a change in the barrier for electrons between insulators was no better than predicting none.", "caveats": ["By our own rule, a cell is partly crystallised if its cations' strongest Bragg peak is over half a perfect crystal's. Glassy ones have 0.15 to 0.4 of it, and some lie between.", "The hybrid's gaps of these glasses can miss those of real films by about 2 eV either way. Silica's is 9.9 eV against a measured 8.9 (Afanas'ev and Stesmans, 2000), and MgO's barriers on GaN are 2.3 eV for holes and 0.1 for electrons, against a measured 1.2 and 2.8 (Supardan and colleagues, 2019)."], "against_photoemission": "This very pair wasn't compared. In the check's HfO₂ on 4H-SiC, the insulator's conduction edge over the channel's valence edge is 0.23 eV above one group's measured value, and the barrier for holes is 0.57 eV above one group's measured value. This design may miss by another amount.", "quench_ps": 13.8, "partly_crystallised": false, "strongest_bragg_peak_of_the_cations": 0.286, "barriers_ev": {"electrons": 0.77, "holes": 2.688}, "r2scan_gap_at_one_k_point_ev": 2.903, "largest_force_left_ev_angstrom": 0.109, "structure_from_learned_potential": {"lattice_angstrom": [[9.228, 5.328, 0.0], [-9.228, 5.328, 0.0], [0.0, 0.0, 43.361]], "sites_fractional": [["Si", 0.0019, 0.5059, 0.6322], ["Si", 0.1682, 0.8355, 0.6318], ["Si", 0.0, 0.0031, 0.6336], ["Si", 0.1686, 0.3411, 0.6344], ["Si", 0.3374, 0.6715, 0.63], ["Si", 0.3346, 0.1642, 0.6344], ["Si", 0.4998, 0.5007, 0.6319], ["Si", 0.6686, 0.8332, 0.6313], ["Si", 0.504, 0.0054, 0.6323], ["Si", 0.6726, 0.338, 0.6323], ["Si", 0.8364, 0.6735, 0.6299], ["Si", 0.832, 0.1632, 0.6315], ["C", 0.1673, 0.6684, 0.6169], ["C", 0.3357, 0.0012, 0.6174], ["C", 0.1692, 0.1718, 0.6203], ["C", 0.3345, 0.5015, 0.6173], ["C", 0.504, 0.8388, 0.6175], ["C", 0.502, 0.3335, 0.6192], ["C", 0.6658, 0.6661, 0.6168], ["C", 0.8347, 0.0004, 0.6167], ["C", 0.6693, 0.1705, 0.6175], ["C", 0.8361, 0.504, 0.6173], ["C", 0.0038, 0.8396, 0.6172], ["C", 0.9995, 0.3354, 0.6191], ["Si", 0.1663, 0.6669, 0.5737], ["Si", 0.3337, 0.0002, 0.5742], ["Si", 0.1672, 0.1678, 0.5753], ["Si", 0.3332, 0.4996, 0.574], ["Si", 0.5008, 0.8348, 0.5739], ["Si", 0.5, 0.3328, 0.5747], ["Si", 0.666, 0.6663, 0.5736], ["Si", 0.8337, 0.0, 0.5738], ["Si", 0.6668, 0.1672, 0.574], ["Si", 0.8338, 0.5002, 0.5738], ["Si", 0.0011, 0.8351, 0.5739], ["Si", 0.0001, 0.3337, 0.5746], ["C", 0.1667, 0.5, 0.5595], ["C", 0.3333, 0.8333, 0.5595], ["C", 0.1667, 1.0, 0.5595], ["C", 0.3333, 0.3333, 0.5595], ["C", 0.5, 0.6667, 0.5595], ["C", 0.5, 0.1667, 0.5595], ["C", 0.6667, 0.5, 0.5595], ["C", 0.8333, 0.8333, 0.5595], ["C", 0.6667, 1.0, 0.5595], ["C", 0.8333, 0.3333, 0.5595], ["C", 0.0, 0.6667, 0.5595], ["C", 0.0, 0.1667, 0.5595], ["Si", 0.1667, 0.5, 0.5159], ["Si", 0.3333, 0.8333, 0.5159], ["Si", 0.1667, 1.0, 0.5159], ["Si", 0.3333, 0.3333, 0.5159], ["Si", 0.5, 0.6667, 0.5159], ["Si", 0.5, 0.1667, 0.5159], ["Si", 0.6667, 0.5, 0.5159], ["Si", 0.8333, 0.8333, 0.5159], ["Si", 0.6667, 1.0, 0.5159], ["Si", 0.8333, 0.3333, 0.5159], ["Si", 0.0, 0.6667, 0.5159], ["Si", 0.0, 0.1667, 0.5159], ["C", 0.1667, 0.6667, 0.5013], ["C", 0.3333, 0.0, 0.5013], ["C", 0.1667, 0.1667, 0.5013], ["C", 0.3333, 0.5, 0.5013], ["C", 0.5, 0.8333, 0.5013], ["C", 0.5, 0.3333, 0.5013], ["C", 0.6667, 0.6667, 0.5013], ["C", 0.8333, 0.0, 0.5013], ["C", 0.6667, 0.1667, 0.5013], ["C", 0.8333, 0.5, 0.5013], ["C", 0.0, 0.8333, 0.5013], ["C", 0.0, 0.3333, 0.5013], ["Si", 0.1667, 0.6667, 0.4578], ["Si", 0.3333, 0.0, 0.4578], ["Si", 0.1667, 0.1667, 0.4578], ["Si", 0.3333, 0.5, 0.4578], ["Si", 0.5, 0.8333, 0.4578], ["Si", 0.5, 0.3333, 0.4578], ["Si", 0.6667, 0.6667, 0.4578], ["Si", 0.8333, 0.0, 0.4578], ["Si", 0.6667, 0.1667, 0.4578], ["Si", 0.8333, 0.5, 0.4578], ["Si", 0.0, 0.8333, 0.4578], ["Si", 0.0, 0.3333, 0.4578], ["C", 1.0, 0.5, 0.4434], ["C", 0.1667, 0.8333, 0.4434], ["C", 0.0, 0.0, 0.4434], ["C", 0.1667, 0.3333, 0.4434], ["C", 0.3333, 0.6667, 0.4434], ["C", 0.3333, 0.1667, 0.4434], ["C", 0.5, 0.5, 0.4434], ["C", 0.6667, 0.8333, 0.4434], ["C", 0.5, 1.0, 0.4434], ["C", 0.6667, 0.3333, 0.4434], ["C", 0.8333, 0.6667, 0.4434], ["C", 0.8333, 0.1667, 0.4434], ["Si", 1.0, 0.5, 0.3997], ["Si", 0.1667, 0.8333, 0.3997], ["Si", 0.0, 0.0, 0.3997], ["Si", 0.1667, 0.3333, 0.3997], ["Si", 0.3333, 0.6667, 0.3997], ["Si", 0.3333, 0.1667, 0.3997], ["Si", 0.5, 0.5, 0.3997], ["Si", 0.6667, 0.8333, 0.3997], ["Si", 0.5, 1.0, 0.3997], ["Si", 0.6667, 0.3333, 0.3997], ["Si", 0.8333, 0.6667, 0.3997], ["Si", 0.8333, 0.1667, 0.3997], ["C", 0.1667, 0.6667, 0.3852], ["C", 0.3333, 0.0, 0.3852], ["C", 0.1667, 0.1667, 0.3852], ["C", 0.3333, 0.5, 0.3852], ["C", 0.5, 0.8333, 0.3852], ["C", 0.5, 0.3333, 0.3852], ["C", 0.6667, 0.6667, 0.3852], ["C", 0.8333, 0.0, 0.3852], ["C", 0.6667, 0.1667, 0.3852], ["C", 0.8333, 0.5, 0.3852], ["C", 0.0, 0.8333, 0.3852], ["C", 0.0, 0.3333, 0.3852], ["H", 0.1667, 0.6667, 0.3605], ["H", 0.3333, 0.0, 0.3605], ["H", 0.1667, 0.1667, 0.3605], ["H", 0.3333, 0.5, 0.3605], ["H", 0.5, 0.8333, 0.3605], ["H", 0.5, 0.3333, 0.3605], ["H", 0.6667, 0.6667, 0.3605], ["H", 0.8333, 0.0, 0.3605], ["H", 0.6667, 0.1667, 0.3605], ["H", 0.8333, 0.5, 0.3605], ["H", 0.0, 0.8333, 0.3605], ["H", 0.0, 0.3333, 0.3605], ["Si", 0.9977, 0.5073, 0.9973], ["Si", 0.1668, 0.8405, 0.9995], ["Si", 0.9984, 0.0009, 0.9995], ["Si", 0.1571, 0.3311, 0.9974], ["Si", 0.3349, 0.6733, 0.9977], ["Si", 0.3326, 0.1704, 0.0001], ["Si", 0.4998, 0.4971, 0.0002], ["Si", 0.6639, 0.8328, 0.0013], ["Si", 0.4999, 0.0047, 0.0011], ["Si", 0.6649, 0.3328, 0.0024], ["Si", 0.8306, 0.6671, 0.9997], ["Si", 0.8289, 0.1698, 0.002], ["C", 0.1667, 0.671, 0.0126], ["C", 0.3328, 0.0042, 0.0147], ["C", 0.1642, 0.1681, 0.0137], ["C", 0.3304, 0.5001, 0.0114], ["C", 0.4996, 0.8359, 0.0149], ["C", 0.4974, 0.3331, 0.0156], ["C", 0.6646, 0.6662, 0.0145], ["C", 0.8323, 0.0006, 0.0143], ["C", 0.6641, 0.1677, 0.0164], ["C", 0.8323, 0.5029, 0.0143], ["C", 0.9967, 0.834, 0.0139], ["C", 0.998, 0.3397, 0.0138], ["Si", 0.1667, 0.6672, 0.057], ["Si", 0.3332, 0.0008, 0.0581], ["Si", 0.1661, 0.167, 0.0576], ["Si", 0.3323, 0.4998, 0.0568], ["Si", 0.4997, 0.8336, 0.0581], ["Si", 0.499, 0.333, 0.0586], ["Si", 0.6664, 0.6664, 0.0582], ["Si", 0.8334, 0.9999, 0.0581], ["Si", 0.6661, 0.1666, 0.059], ["Si", 0.8339, 0.5008, 0.0579], ["Si", 0.9993, 0.8334, 0.0578], ["Si", 0.0003, 0.3355, 0.0575], ["C", 0.1667, 0.5, 0.0725], ["C", 0.3333, 0.8333, 0.0725], ["C", 0.1667, 1.0, 0.0725], ["C", 0.3333, 0.3333, 0.0725], ["C", 0.5, 0.6667, 0.0725], ["C", 0.5, 0.1667, 0.0725], ["C", 0.6667, 0.5, 0.0725], ["C", 0.8333, 0.8333, 0.0725], ["C", 0.6667, 1.0, 0.0725], ["C", 0.8333, 0.3333, 0.0725], ["C", 0.0, 0.6667, 0.0725], ["C", 0.0, 0.1667, 0.0725], ["Si", 0.1667, 0.5, 0.1161], ["Si", 0.3333, 0.8333, 0.1161], ["Si", 0.1667, 1.0, 0.1161], ["Si", 0.3333, 0.3333, 0.1161], ["Si", 0.5, 0.6667, 0.1161], ["Si", 0.5, 0.1667, 0.1161], ["Si", 0.6667, 0.5, 0.1161], ["Si", 0.8333, 0.8333, 0.1161], ["Si", 0.6667, 1.0, 0.1161], ["Si", 0.8333, 0.3333, 0.1161], ["Si", 0.0, 0.6667, 0.1161], ["Si", 0.0, 0.1667, 0.1161], ["C", 0.1667, 0.6667, 0.1307], ["C", 0.3333, 0.0, 0.1307], ["C", 0.1667, 0.1667, 0.1307], ["C", 0.3333, 0.5, 0.1307], ["C", 0.5, 0.8333, 0.1307], ["C", 0.5, 0.3333, 0.1307], ["C", 0.6667, 0.6667, 0.1307], ["C", 0.8333, 0.0, 0.1307], ["C", 0.6667, 0.1667, 0.1307], ["C", 0.8333, 0.5, 0.1307], ["C", 0.0, 0.8333, 0.1307], ["C", 0.0, 0.3333, 0.1307], ["Si", 0.1667, 0.6667, 0.1742], ["Si", 0.3333, 0.0, 0.1742], ["Si", 0.1667, 0.1667, 0.1742], ["Si", 0.3333, 0.5, 0.1742], ["Si", 0.5, 0.8333, 0.1742], ["Si", 0.5, 0.3333, 0.1742], ["Si", 0.6667, 0.6667, 0.1742], ["Si", 0.8333, 0.0, 0.1742], ["Si", 0.6667, 0.1667, 0.1742], ["Si", 0.8333, 0.5, 0.1742], ["Si", 0.0, 0.8333, 0.1742], ["Si", 0.0, 0.3333, 0.1742], ["C", 1.0, 0.5, 0.1886], ["C", 0.1667, 0.8333, 0.1886], ["C", 0.0, 0.0, 0.1886], ["C", 0.1667, 0.3333, 0.1886], ["C", 0.3333, 0.6667, 0.1886], ["C", 0.3333, 0.1667, 0.1886], ["C", 0.5, 0.5, 0.1886], ["C", 0.6667, 0.8333, 0.1886], ["C", 0.5, 1.0, 0.1886], ["C", 0.6667, 0.3333, 0.1886], ["C", 0.8333, 0.6667, 0.1886], ["C", 0.8333, 0.1667, 0.1886], ["Si", 1.0, 0.5, 0.2323], ["Si", 0.1667, 0.8333, 0.2323], ["Si", 0.0, 0.0, 0.2323], ["Si", 0.1667, 0.3333, 0.2323], ["Si", 0.3333, 0.6667, 0.2323], ["Si", 0.3333, 0.1667, 0.2323], ["Si", 0.5, 0.5, 0.2323], ["Si", 0.6667, 0.8333, 0.2323], ["Si", 0.5, 1.0, 0.2323], ["Si", 0.6667, 0.3333, 0.2323], ["Si", 0.8333, 0.6667, 0.2323], ["Si", 0.8333, 0.1667, 0.2323], ["C", 0.1667, 0.6667, 0.2468], ["C", 0.3333, 0.0, 0.2468], ["C", 0.1667, 0.1667, 0.2468], ["C", 0.3333, 0.5, 0.2468], ["C", 0.5, 0.8333, 0.2468], ["C", 0.5, 0.3333, 0.2468], ["C", 0.6667, 0.6667, 0.2468], ["C", 0.8333, 0.0, 0.2468], ["C", 0.6667, 0.1667, 0.2468], ["C", 0.8333, 0.5, 0.2468], ["C", 0.0, 0.8333, 0.2468], ["C", 0.0, 0.3333, 0.2468], ["H", 0.1667, 0.6667, 0.2715], ["H", 0.3333, 0.0, 0.2715], ["H", 0.1667, 0.1667, 0.2715], ["H", 0.3333, 0.5, 0.2715], ["H", 0.5, 0.8333, 0.2715], ["H", 0.5, 0.3333, 0.2715], ["H", 0.6667, 0.6667, 0.2715], ["H", 0.8333, 0.0, 0.2715], ["H", 0.6667, 0.1667, 0.2715], ["H", 0.8333, 0.5, 0.2715], ["H", 0.0, 0.8333, 0.2715], ["H", 0.0, 0.3333, 0.2715], ["O", 0.8477, 0.8605, 0.7344], ["O", 0.7195, 0.9992, 0.9147], ["Hf", 0.8448, 0.3612, 0.8733], ["Hf", 0.7001, 0.1927, 0.7005], ["O", 0.814, 0.1666, 0.8467], ["Hf", 0.1382, 0.7754, 0.8632], ["O", 0.1226, 0.3046, 0.9604], ["O", 0.2679, 0.3883, 0.8698], ["O", 0.4514, 0.7325, 0.7677], ["O", 0.5535, 0.9623, 0.8255], ["O", 0.9927, 0.5702, 0.8839], ["O", 0.6107, 0.9106, 0.7202], ["O", 0.0823, 0.5831, 0.7993], ["O", 0.0095, 0.5231, 0.6716], ["Si", 0.8612, 0.1533, 0.7635], ["O", 0.8195, 0.1638, 0.9651], ["O", 0.6755, 0.8267, 0.6685], ["O", 0.6627, 0.5479, 0.718], ["O", 0.7249, 0.0258, 0.7825], ["O", 0.3897, 0.1245, 0.9085], ["Si", 0.1608, 0.5387, 0.8257], ["Hf", 0.6483, 0.6578, 0.933], ["O", 0.3557, 0.7008, 0.9606], ["Hf", 0.9109, 0.7875, 0.7677], ["Hf", 0.9515, 0.1575, 0.935], ["O", 0.7986, 0.702, 0.9002], ["O", 0.9784, 0.7651, 0.8397], ["O", 0.0896, 0.1195, 0.9047], ["Hf", 0.4604, 0.5513, 0.872], ["O", 0.7702, 0.787, 0.8022], ["Hf", 0.5301, 0.3147, 0.9325], ["O", 0.337, 0.1793, 0.9613], ["O", 0.1465, 0.4851, 0.742], ["O", 0.6556, 0.3231, 0.9654], ["O", 0.8434, 0.6784, 0.667], ["Hf", 0.6807, 0.1745, 0.8135], ["Hf", 0.3317, 0.4751, 0.7667], ["O", 0.3202, 0.7816, 0.7189], ["O", 0.6537, 0.8158, 0.9625], ["O", 0.9814, 0.0017, 0.6709], ["Si", 0.4618, 0.776, 0.73], ["O", 0.7472, 0.4093, 0.9098], ["Hf", 0.8377, 0.5543, 0.6999], ["Hf", 0.5999, 0.8248, 0.8017], ["O", 0.4311, 0.6062, 0.7196], ["O", 0.8306, 0.3838, 0.7237], ["Hf", 0.1853, 0.5422, 0.695], ["O", 0.2732, 0.5009, 0.8081], ["Hf", 0.4079, 0.2074, 0.7511], ["O", 0.5485, 0.2482, 0.7899], ["O", 0.7546, 0.378, 0.8325], ["O", 0.6205, 0.5454, 0.8457], ["Hf", 0.1709, 0.0135, 0.9316], ["Hf", 0.0644, 0.2271, 0.865], ["Hf", 0.8049, 0.7652, 0.8537], ["O", 0.5863, 0.7632, 0.848], ["Si", 0.4322, 0.048, 0.8803], ["O", 0.5168, 0.7018, 0.907], ["Hf", 0.8156, 0.96, 0.6989], ["O", 0.0972, 0.8265, 0.9063], ["O", 0.1645, 0.8675, 0.9627], ["O", 0.5252, 0.146, 0.725], ["O", 0.0031, 0.0072, 0.9604], ["O", 0.5036, 0.0078, 0.9635], ["O", 0.0983, 0.1456, 0.8279], ["O", 0.1689, 0.3743, 0.672], ["O", 0.5147, 0.026, 0.6706], ["O", 0.8247, 0.5675, 0.7813], ["Hf", 0.5128, 0.8674, 0.9357], ["O", 0.2995, 0.981, 0.8568], ["O", 0.0409, 0.3991, 0.8449], ["O", 0.0767, 0.9621, 0.7845], ["O", 0.822, 0.6671, 0.9607], ["O", 0.5212, 0.4869, 0.9622], ["O", 0.9488, 0.275, 0.8991], ["O", 0.3375, 0.6731, 0.6671], ["O", 0.3909, 0.3637, 0.7271], ["O", 0.8148, 0.1415, 0.6694], ["O", 0.8498, 0.2879, 0.7795], ["O", 0.2473, 0.677, 0.8481], ["Hf", 0.9705, 0.5018, 0.7615], ["Si", 0.1142, 0.1248, 0.7923], ["O", 0.4498, 0.913, 0.8942], ["O", 0.5968, 0.1562, 0.8683], ["O", 0.5214, 0.5161, 0.7815], ["Hf", 0.6692, 0.9771, 0.8697], ["Hf", 0.6477, 0.4624, 0.806], ["Hf", 0.3265, 0.9768, 0.6974], ["O", 0.8515, 0.962, 0.8639], ["O", 0.2535, 0.0312, 0.7347], ["O", 0.3357, 0.1421, 0.6715], ["O", 0.5241, 0.4658, 0.9057], ["Hf", 0.927, 0.6106, 0.925], ["O", 0.1744, 0.8364, 0.6694], ["O", 0.9898, 0.5307, 0.9596], ["O", 0.2734, 0.2525, 0.7796], ["Si", 0.5038, 0.5056, 0.7064], ["O", 0.4907, 0.4942, 0.6699], ["O", 0.6997, 0.3488, 0.6709], ["O", 0.9804, 0.6702, 0.7348], ["O", 0.8443, 0.1446, 0.7267], ["O", 0.012, 0.1656, 0.7716]]}, "structure_after_r2scan": {"lattice_angstrom": [[9.228, 5.328, 0.0], [-9.228, 5.328, 0.0], [0.0, 0.0, 43.361]], "sites_fractional": [["Si", 0.0017, 0.5034, 0.632], ["Si", 0.1679, 0.8328, 0.6318], ["Si", 0.9996, 0.0006, 0.6334], ["Si", 0.1686, 0.3386, 0.634], ["Si", 0.3367, 0.6687, 0.6301], ["Si", 0.3341, 0.1614, 0.6345], ["Si", 0.4997, 0.4981, 0.6317], ["Si", 0.668, 0.8304, 0.6311], ["Si", 0.5034, 0.0026, 0.6321], ["Si", 0.6722, 0.3357, 0.6321], ["Si", 0.8359, 0.6706, 0.6301], ["Si", 0.8318, 0.1606, 0.6314], ["C", 0.1674, 0.6664, 0.6169], ["C", 0.3351, 0.999, 0.6174], ["C", 0.1691, 0.1695, 0.6203], ["C", 0.3348, 0.4997, 0.6173], ["C", 0.5033, 0.8361, 0.6175], ["C", 0.5014, 0.331, 0.6192], ["C", 0.6655, 0.6636, 0.6169], ["C", 0.8343, 0.9982, 0.6167], ["C", 0.6691, 0.1683, 0.6175], ["C", 0.8358, 0.5019, 0.6173], ["C", 0.0033, 0.8369, 0.6174], ["C", 0.9992, 0.3331, 0.619], ["Si", 0.1663, 0.6665, 0.5737], ["Si", 0.3336, 0.9998, 0.5742], ["Si", 0.1672, 0.1673, 0.5753], ["Si", 0.3333, 0.4993, 0.574], ["Si", 0.5006, 0.8342, 0.5739], ["Si", 0.5, 0.3323, 0.5747], ["Si", 0.666, 0.6659, 0.5737], ["Si", 0.8336, 0.9996, 0.5738], ["Si", 0.6668, 0.1668, 0.574], ["Si", 0.8338, 0.5, 0.5738], ["Si", 0.0009, 0.8346, 0.574], ["Si", 0.9999, 0.3332, 0.5745], ["C", 0.1667, 0.5, 0.5595], ["C", 0.3333, 0.8333, 0.5595], ["C", 0.1667, 1.0, 0.5595], ["C", 0.3333, 0.3333, 0.5595], ["C", 0.5, 0.6667, 0.5595], ["C", 0.5, 0.1667, 0.5595], ["C", 0.6667, 0.5, 0.5595], ["C", 0.8333, 0.8333, 0.5595], ["C", 0.6667, 1.0, 0.5595], ["C", 0.8333, 0.3333, 0.5595], ["C", 0.0, 0.6667, 0.5595], ["C", 0.0, 0.1667, 0.5595], ["Si", 0.1667, 0.5, 0.5159], ["Si", 0.3333, 0.8333, 0.5159], ["Si", 0.1667, 1.0, 0.5159], ["Si", 0.3333, 0.3333, 0.5159], ["Si", 0.5, 0.6667, 0.5159], ["Si", 0.5, 0.1667, 0.5159], ["Si", 0.6667, 0.5, 0.5159], ["Si", 0.8333, 0.8333, 0.5159], ["Si", 0.6667, 1.0, 0.5159], ["Si", 0.8333, 0.3333, 0.5159], ["Si", 0.0, 0.6667, 0.5159], ["Si", 0.0, 0.1667, 0.5159], ["C", 0.1667, 0.6667, 0.5013], ["C", 0.3333, 0.0, 0.5013], ["C", 0.1667, 0.1667, 0.5013], ["C", 0.3333, 0.5, 0.5013], ["C", 0.5, 0.8333, 0.5013], ["C", 0.5, 0.3333, 0.5013], ["C", 0.6667, 0.6667, 0.5013], ["C", 0.8333, 0.0, 0.5013], ["C", 0.6667, 0.1667, 0.5013], ["C", 0.8333, 0.5, 0.5013], ["C", 0.0, 0.8333, 0.5013], ["C", 0.0, 0.3333, 0.5013], ["Si", 0.1667, 0.6667, 0.4578], ["Si", 0.3333, 0.0, 0.4578], ["Si", 0.1667, 0.1667, 0.4578], ["Si", 0.3333, 0.5, 0.4578], ["Si", 0.5, 0.8333, 0.4578], ["Si", 0.5, 0.3333, 0.4578], ["Si", 0.6667, 0.6667, 0.4578], ["Si", 0.8333, 0.0, 0.4578], ["Si", 0.6667, 0.1667, 0.4578], ["Si", 0.8333, 0.5, 0.4578], ["Si", 0.0, 0.8333, 0.4578], ["Si", 0.0, 0.3333, 0.4578], ["C", 1.0, 0.5, 0.4434], ["C", 0.1667, 0.8333, 0.4434], ["C", 0.0, 0.0, 0.4434], ["C", 0.1667, 0.3333, 0.4434], ["C", 0.3333, 0.6667, 0.4434], ["C", 0.3333, 0.1667, 0.4434], ["C", 0.5, 0.5, 0.4434], ["C", 0.6667, 0.8333, 0.4434], ["C", 0.5, 1.0, 0.4434], ["C", 0.6667, 0.3333, 0.4434], ["C", 0.8333, 0.6667, 0.4434], ["C", 0.8333, 0.1667, 0.4434], ["Si", 1.0, 0.5, 0.3997], ["Si", 0.1667, 0.8333, 0.3997], ["Si", 0.0, 0.0, 0.3997], ["Si", 0.1667, 0.3333, 0.3997], ["Si", 0.3333, 0.6667, 0.3997], ["Si", 0.3333, 0.1667, 0.3997], ["Si", 0.5, 0.5, 0.3997], ["Si", 0.6667, 0.8333, 0.3997], ["Si", 0.5, 1.0, 0.3997], ["Si", 0.6667, 0.3333, 0.3997], ["Si", 0.8333, 0.6667, 0.3997], ["Si", 0.8333, 0.1667, 0.3997], ["C", 0.1667, 0.6667, 0.3852], ["C", 0.3333, 0.0, 0.3852], ["C", 0.1667, 0.1667, 0.3852], ["C", 0.3333, 0.5, 0.3852], ["C", 0.5, 0.8333, 0.3852], ["C", 0.5, 0.3333, 0.3852], ["C", 0.6667, 0.6667, 0.3852], ["C", 0.8333, 0.0, 0.3852], ["C", 0.6667, 0.1667, 0.3852], ["C", 0.8333, 0.5, 0.3852], ["C", 0.0, 0.8333, 0.3852], ["C", 0.0, 0.3333, 0.3852], ["H", 0.1667, 0.6667, 0.3605], ["H", 0.3333, 0.0, 0.3605], ["H", 0.1667, 0.1667, 0.3605], ["H", 0.3333, 0.5, 0.3605], ["H", 0.5, 0.8333, 0.3605], ["H", 0.5, 0.3333, 0.3605], ["H", 0.6667, 0.6667, 0.3605], ["H", 0.8333, 0.0, 0.3605], ["H", 0.6667, 0.1667, 0.3605], ["H", 0.8333, 0.5, 0.3605], ["H", 0.0, 0.8333, 0.3605], ["H", 0.0, 0.3333, 0.3605], ["Si", 0.9974, 0.504, 0.9976], ["Si", 0.1665, 0.8372, 0.9998], ["Si", 0.9984, 0.9982, 0.9997], ["Si", 0.1573, 0.3286, 0.9976], ["Si", 0.3341, 0.6699, 0.9979], ["Si", 0.3321, 0.1673, 0.0003], ["Si", 0.4993, 0.4944, 0.0004], ["Si", 0.6637, 0.83, 0.0012], ["Si", 0.4997, 0.0019, 0.001], ["Si", 0.6647, 0.3303, 0.0024], ["Si", 0.8306, 0.6642, 0.9998], ["Si", 0.8287, 0.1669, 0.0018], ["C", 0.1664, 0.6682, 0.0128], ["C", 0.3328, 0.0016, 0.0147], ["C", 0.1642, 0.166, 0.0138], ["C", 0.3302, 0.4976, 0.0115], ["C", 0.4994, 0.8335, 0.0148], ["C", 0.4973, 0.3308, 0.0156], ["C", 0.6646, 0.6639, 0.0145], ["C", 0.832, 0.9981, 0.0142], ["C", 0.6642, 0.1654, 0.0163], ["C", 0.8319, 0.5002, 0.0143], ["C", 0.9966, 0.8314, 0.014], ["C", 0.9976, 0.3368, 0.0137], ["Si", 0.1666, 0.6667, 0.0571], ["Si", 0.3333, 0.0003, 0.0581], ["Si", 0.1662, 0.1666, 0.0576], ["Si", 0.3322, 0.4992, 0.0569], ["Si", 0.4997, 0.8333, 0.0581], ["Si", 0.499, 0.3325, 0.0586], ["Si", 0.6664, 0.666, 0.0582], ["Si", 0.8332, 0.9994, 0.058], ["Si", 0.6661, 0.1662, 0.0589], ["Si", 0.8337, 0.5003, 0.0579], ["Si", 0.9991, 0.8328, 0.0578], ["Si", 0.0, 0.3349, 0.0575], ["C", 0.1667, 0.5, 0.0725], ["C", 0.3333, 0.8333, 0.0725], ["C", 0.1667, 1.0, 0.0725], ["C", 0.3333, 0.3333, 0.0725], ["C", 0.5, 0.6667, 0.0725], ["C", 0.5, 0.1667, 0.0725], ["C", 0.6667, 0.5, 0.0725], ["C", 0.8333, 0.8333, 0.0725], ["C", 0.6667, 1.0, 0.0725], ["C", 0.8333, 0.3333, 0.0725], ["C", 0.0, 0.6667, 0.0725], ["C", 0.0, 0.1667, 0.0725], ["Si", 0.1667, 0.5, 0.1161], ["Si", 0.3333, 0.8333, 0.1161], ["Si", 0.1667, 1.0, 0.1161], ["Si", 0.3333, 0.3333, 0.1161], ["Si", 0.5, 0.6667, 0.1161], ["Si", 0.5, 0.1667, 0.1161], ["Si", 0.6667, 0.5, 0.1161], ["Si", 0.8333, 0.8333, 0.1161], ["Si", 0.6667, 1.0, 0.1161], ["Si", 0.8333, 0.3333, 0.1161], ["Si", 0.0, 0.6667, 0.1161], ["Si", 0.0, 0.1667, 0.1161], ["C", 0.1667, 0.6667, 0.1307], ["C", 0.3333, 0.0, 0.1307], ["C", 0.1667, 0.1667, 0.1307], ["C", 0.3333, 0.5, 0.1307], ["C", 0.5, 0.8333, 0.1307], ["C", 0.5, 0.3333, 0.1307], ["C", 0.6667, 0.6667, 0.1307], ["C", 0.8333, 0.0, 0.1307], ["C", 0.6667, 0.1667, 0.1307], ["C", 0.8333, 0.5, 0.1307], ["C", 0.0, 0.8333, 0.1307], ["C", 0.0, 0.3333, 0.1307], ["Si", 0.1667, 0.6667, 0.1742], ["Si", 0.3333, 0.0, 0.1742], ["Si", 0.1667, 0.1667, 0.1742], ["Si", 0.3333, 0.5, 0.1742], ["Si", 0.5, 0.8333, 0.1742], ["Si", 0.5, 0.3333, 0.1742], ["Si", 0.6667, 0.6667, 0.1742], ["Si", 0.8333, 0.0, 0.1742], ["Si", 0.6667, 0.1667, 0.1742], ["Si", 0.8333, 0.5, 0.1742], ["Si", 0.0, 0.8333, 0.1742], ["Si", 0.0, 0.3333, 0.1742], ["C", 1.0, 0.5, 0.1886], ["C", 0.1667, 0.8333, 0.1886], ["C", 0.0, 0.0, 0.1886], ["C", 0.1667, 0.3333, 0.1886], ["C", 0.3333, 0.6667, 0.1886], ["C", 0.3333, 0.1667, 0.1886], ["C", 0.5, 0.5, 0.1886], ["C", 0.6667, 0.8333, 0.1886], ["C", 0.5, 1.0, 0.1886], ["C", 0.6667, 0.3333, 0.1886], ["C", 0.8333, 0.6667, 0.1886], ["C", 0.8333, 0.1667, 0.1886], ["Si", 1.0, 0.5, 0.2323], ["Si", 0.1667, 0.8333, 0.2323], ["Si", 0.0, 0.0, 0.2323], ["Si", 0.1667, 0.3333, 0.2323], ["Si", 0.3333, 0.6667, 0.2323], ["Si", 0.3333, 0.1667, 0.2323], ["Si", 0.5, 0.5, 0.2323], ["Si", 0.6667, 0.8333, 0.2323], ["Si", 0.5, 1.0, 0.2323], ["Si", 0.6667, 0.3333, 0.2323], ["Si", 0.8333, 0.6667, 0.2323], ["Si", 0.8333, 0.1667, 0.2323], ["C", 0.1667, 0.6667, 0.2468], ["C", 0.3333, 0.0, 0.2468], ["C", 0.1667, 0.1667, 0.2468], ["C", 0.3333, 0.5, 0.2468], ["C", 0.5, 0.8333, 0.2468], ["C", 0.5, 0.3333, 0.2468], ["C", 0.6667, 0.6667, 0.2468], ["C", 0.8333, 0.0, 0.2468], ["C", 0.6667, 0.1667, 0.2468], ["C", 0.8333, 0.5, 0.2468], ["C", 0.0, 0.8333, 0.2468], ["C", 0.0, 0.3333, 0.2468], ["H", 0.1667, 0.6667, 0.2715], ["H", 0.3333, 0.0, 0.2715], ["H", 0.1667, 0.1667, 0.2715], ["H", 0.3333, 0.5, 0.2715], ["H", 0.5, 0.8333, 0.2715], ["H", 0.5, 0.3333, 0.2715], ["H", 0.6667, 0.6667, 0.2715], ["H", 0.8333, 0.0, 0.2715], ["H", 0.6667, 0.1667, 0.2715], ["H", 0.8333, 0.5, 0.2715], ["H", 0.0, 0.8333, 0.2715], ["H", 0.0, 0.3333, 0.2715], ["O", 0.8475, 0.8511, 0.7339], ["O", 0.7167, 0.9898, 0.9147], ["Hf", 0.8438, 0.3501, 0.8735], ["Hf", 0.6992, 0.1874, 0.7], ["O", 0.8096, 0.1552, 0.8468], ["Hf", 0.1362, 0.7638, 0.8634], ["O", 0.1241, 0.302, 0.9605], ["O", 0.2686, 0.3765, 0.87], ["O", 0.4494, 0.719, 0.7677], ["O", 0.5503, 0.9503, 0.8263], ["O", 0.994, 0.5592, 0.8843], ["O", 0.6089, 0.8985, 0.7205], ["O", 0.0785, 0.5681, 0.7995], ["O", 0.0086, 0.5185, 0.6714], ["Si", 0.8528, 0.1389, 0.7637], ["O", 0.8196, 0.1589, 0.9648], ["O", 0.6742, 0.8224, 0.6683], ["O", 0.6597, 0.5368, 0.7179], ["O", 0.7137, 0.0125, 0.7823], ["O", 0.3869, 0.1143, 0.9089], ["Si", 0.1598, 0.5262, 0.8257], ["Hf", 0.6485, 0.652, 0.9334], ["O", 0.3535, 0.6936, 0.9607], ["Hf", 0.9061, 0.7746, 0.7672], ["Hf", 0.9544, 0.1532, 0.9356], ["O", 0.7964, 0.6925, 0.8999], ["O", 0.9749, 0.7517, 0.8402], ["O", 0.0886, 0.1096, 0.9049], ["Hf", 0.4595, 0.5411, 0.8726], ["O", 0.7635, 0.7741, 0.8018], ["Hf", 0.5271, 0.3057, 0.933], ["O", 0.3358, 0.1737, 0.9614], ["O", 0.1437, 0.4734, 0.7421], ["O", 0.656, 0.32, 0.9653], ["O", 0.8413, 0.6729, 0.6673], ["Hf", 0.6762, 0.1621, 0.8137], ["Hf", 0.3265, 0.4607, 0.7663], ["O", 0.3184, 0.7719, 0.7194], ["O", 0.6528, 0.8106, 0.9626], ["O", 0.9815, 0.9978, 0.6709], ["Si", 0.4595, 0.7647, 0.7301], ["O", 0.7474, 0.4012, 0.9099], ["Hf", 0.8367, 0.547, 0.6996], ["Hf", 0.5941, 0.8125, 0.8021], ["O", 0.4289, 0.5955, 0.7194], ["O", 0.8302, 0.3759, 0.7235], ["Hf", 0.1833, 0.5355, 0.6949], ["O", 0.2739, 0.4906, 0.808], ["Hf", 0.4066, 0.1994, 0.7514], ["O", 0.5434, 0.2345, 0.7908], ["O", 0.7528, 0.3664, 0.8328], ["O", 0.6173, 0.534, 0.8457], ["Hf", 0.1703, 0.0049, 0.9319], ["Hf", 0.0651, 0.2159, 0.8652], ["Hf", 0.8014, 0.7534, 0.8535], ["O", 0.5836, 0.7512, 0.8485], ["Si", 0.429, 0.0371, 0.8808], ["O", 0.5159, 0.6935, 0.9073], ["Hf", 0.8152, 0.9529, 0.6985], ["O", 0.095, 0.8165, 0.9065], ["O", 0.165, 0.8619, 0.9628], ["O", 0.5252, 0.1414, 0.7249], ["O", 0.0036, 0.0024, 0.9607], ["O", 0.5035, 0.003, 0.9633], ["O", 0.0999, 0.1324, 0.8283], ["O", 0.1685, 0.3701, 0.6717], ["O", 0.514, 0.0211, 0.6705], ["O", 0.8208, 0.555, 0.7817], ["Hf", 0.51, 0.8594, 0.9361], ["O", 0.2966, 0.9703, 0.8571], ["O", 0.0406, 0.386, 0.8449], ["O", 0.0723, 0.9463, 0.7848], ["O", 0.8221, 0.6614, 0.9606], ["O", 0.5203, 0.482, 0.9624], ["O", 0.9482, 0.2641, 0.8989], ["O", 0.3342, 0.6677, 0.6673], ["O", 0.3872, 0.3513, 0.7261], ["O", 0.8142, 0.1368, 0.6694], ["O", 0.8451, 0.2761, 0.7794], ["O", 0.2451, 0.6649, 0.8482], ["Hf", 0.968, 0.4911, 0.7614], ["Si", 0.1079, 0.1087, 0.7924], ["O", 0.4441, 0.9012, 0.8948], ["O", 0.5936, 0.145, 0.8691], ["O", 0.5146, 0.4931, 0.7808], ["Hf", 0.6671, 0.9657, 0.87], ["Hf", 0.6448, 0.4485, 0.8064], ["Hf", 0.3264, 0.9721, 0.6973], ["O", 0.8483, 0.9503, 0.8636], ["O", 0.2542, 0.0221, 0.7353], ["O", 0.3353, 0.1372, 0.6716], ["O", 0.525, 0.4582, 0.9061], ["Hf", 0.9266, 0.6017, 0.925], ["O", 0.1746, 0.8321, 0.6694], ["O", 0.9901, 0.525, 0.9599], ["O", 0.263, 0.2372, 0.7785], ["Si", 0.5007, 0.4946, 0.7062], ["O", 0.4904, 0.4882, 0.6697], ["O", 0.6993, 0.3444, 0.6708], ["O", 0.9778, 0.66, 0.7351], ["O", 0.8398, 0.1343, 0.7269], ["O", 0.998, 0.1436, 0.7734]]}, "definitions": "The barrier for holes is the channel's valence edge less the insulator's, and that for electrons is the insulator's conduction edge less the channel's. By our own rule, the glass's valence edge passes over one filled level for every 20 anions, which in oxides usually puts it 0.2 to 0.7 eV under the highest, and with nitrogen can put it further. Its conduction edge passes over up to as many empty levels that are spread over fewer than ten atoms.", "run_times": ["r²SCAN and HSE06 on the channel's crystal (8 atoms): 8 s on 16 vCPUs (Intel Xeon).", "melt, quench and vibrations of the glass with PET-MAD, 6 runs (105 atoms): 2,193 to 2,435 s each on 4 vCPUs (AMD EPYC).", "r²SCAN relaxation of the glass in the DFT code, 6 runs (105 atoms): 224 to 977 s each on 16 vCPUs (AMD EPYC, Intel Xeon).", "levels of the glass in the DFT code, once with HSE06 and twice with dielectric-dependent PBE0, 6 runs (105 atoms): 405 to 776 s each on 16 vCPUs (AMD EPYC, Intel Xeon).", "melt and quench of the insulator on the channel with PET-MAD, 10 runs (270 atoms): 1,029 to 2,276 s each on 16 vCPUs (AMD EPYC).", "r²SCAN relaxation of the stack in the DFT code, 10 runs (366 atoms): 193 to 1,001 s each on 16 vCPUs (AMD EPYC, Intel Xeon)."]}